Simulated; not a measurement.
{"formula": "Sr2YPdO6", "space_group": "P2_1/c", "property": "Bader charges", "method": {"name": "r²SCAN, with Bader's analysis of the density", "program": "our DFT code", "known_error": "In our tests on over 100 crystals, our DFT code's and VASP's mean charges of an element differed by 0.01 e in the median, and by about 0.3 e at most, in perchlorates, where our DFT code's match a calculation with all the electrons."}, "notes": ["A Bader charge is not an oxidation state: in a salt it's usually smaller, and in an alloy it also counts how the atoms share the space.", "Our own script averages the atoms' charges, and gives any maximum of the density on a bond between two like atoms of a non-metal or metalloid to those atoms.", "Electrons between the atoms, as in an electride, count as an atom's unless the density has a maximum there.", "The remaining notes are on the crystal's structure and ground state.", "Without a U, r²SCAN can turn an insulating oxide or halide with moments into a metal.", "r²SCAN can give a metal moments that are too large, or that the real one lacks, and can choose the wrong order."], "values": {"mean_charges_e": {"Sr": 1.62, "Y": 2.17, "Pd": 1.66, "O": -1.18}, "mean_basin_volumes_Å3": {"Sr": 16.5, "Y": 11.7, "Pd": 10.2, "O": 13.6}}, "structure": {"cell": {"a": 5.773, "b": 5.802, "c": 9.964, "beta": 124.94}, "sites": [["Sr", "4e", 0.2588, 0.0345, 0.751], ["Y", "2a", 0, 0, 0], ["Pd", "2d", 0.5, 0, 0.5], ["O", "4e", 0.1941, 0.0158, 0.2647], ["O", "4e", 0.2668, 0.7018, 0.0373], ["O", "4e", 0.3399, 0.2278, 0.0381]], "relaxed_in": "r²SCAN", "starting_structure": "a calculated one from the Alexandria database"}, "ground_state": {"method": "r²SCAN", "program": "our DFT code", "energy_above_hull_meV_per_atom": 56, "magnetic_order": "ferromagnetic"}, "run_times": {"this_property": ["Our DFT code, r²SCAN single point with Bader charges (20 atoms, 480 k-points, spin-polarised): 1.8 min on 16 vCPUs (AMD EPYC)."]}}